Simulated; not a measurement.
{"formula": "BaMnGa3", "space_group": "Pm-3m", "property": "optical response and colour of a metal", "method": {"name": "r²SCAN", "program": "dft", "known_error": "In our tests on 21 metals, its reflectance near 633 nm missed the measured one by 4 percentage points in the median, but by 19 to 28 in copper, TiN and AuAl₂, and in an earlier test by 38 in VN."}, "notes": ["The spectrum is that of independent particles, without local fields or spin–orbit coupling. The free electrons' damping isn't calculated, but taken as 0.1 eV. The transitions between bands are smeared by 0.1 eV, and their lifetimes, which would smooth peaks and dips, are left out.", "A reflectance is a flat surface's at normal incidence, and the colour is that of its mirror reflection in daylight. They and ε are means over polarisations. The film is free-standing and has that mean ε, and the sunlight is AM1.5G. The sphere is far smaller than the wavelength, and a value for a range is a mean over photon energy. The dip is the lowest clear local minimum from 390 to 750 nm, and its place is only rough.", "These are the figures of the magnetic order that is given, and can change much with that order. The plasma energy and colour can be far off if the moments are false.", "The lowest plasmon is taken as the first energy at which ε₁ rises through zero with an ε₂ under 2, or under 5 if that zero is sharp. The strongest peak of energy loss can lie far higher. Over 8 eV ε₁ often grazes zero, so the plasmon can be many eV wide, and another zero could have counted. Its energy hasn't been tested against measurement.", "The remaining notes are on the crystal's structure and ground state.", "r²SCAN can give a metal moments that are too large, or that the real one lacks, and can choose the wrong order."], "values": {"unscreened_plasma_energy_of_free_electrons_eV": 1.51, "lowest_plasmon_eV": 12.09, "interband_onset_eV": null, "reflectance_percent": {"450 nm": 52, "550 nm": 47, "633 nm": 46, "650 nm": 48}, "permittivity_at_633_nm": {"ε1": 6.8, "ε2": 17}, "dip_in_reflectance": {"wavelength_nm": 600, "reflectance_percent": 44}, "interband_ε2": {"0.5 eV": 30, "0.75 eV": 29, "1 eV": 21, "1.25 eV": 22, "1.5 eV": 17, "2 eV": 16, "3 eV": 21, "5 eV": 6.1}, "colour_CIELAB": {"L*": 74, "a*": -2, "b*": -5, "C*": 5}, "sunlight_absorbed_by_an_opaque_piece_percent": 50, "daylight_through_a_10_nm_film_percent": 24, "absorption_of_a_small_sphere_in_water_um2_per_um3": {"400 to 700 nm": 11, "700 to 1350 nm": 4.7}, "mean_interband_ε2_from_800_to_2500_nm": 24}, "structure": {"cell": {"a": 4.821}, "sites": [["Ba", "1a", 0, 0, 0], ["Mn", "1b", 0.5, 0.5, 0.5], ["Ga", "3c", 0, 0.5, 0.5]], "relaxed_in": "r²SCAN", "starting_structure": "a calculated one from the Alexandria database"}, "ground_state": {"method": "r²SCAN", "program": "dft", "energy_above_hull_meV_per_atom": 81, "magnetic_order": "antiferromagnetic"}, "notes_on_the_results": {"notes": ["The mean ε₁ first rises through zero at 0.16 eV, but with an ε₂ of 79 that is too damped to count as a plasmon. The lowest zero that is sharp, or has little loss, is the plasmon at 12.09 eV.", "Up to 8 eV, the mean ε₂ of the transitions between bands has a local peak of 21 at 2.9 eV. It is already over 1 at 0.3 eV, the lowest energy that is looked at, so no onset is given. A clear window, in which it stays under 1 just above the plasmon, is looked for only where the plasmon lies under 5 eV.", "The absorption of a small sphere of it in water has no strong, clear peak between 0.5 and 5 eV, but rises to 84 μm² per μm³ by 5 eV. The sphere's plasmon needs ε₁ near −3.5 and a small ε₂."]}, "run_times": {"this_property": ["r²SCAN single point with independent-particle optics (10 atoms, 432 k-points, 149 bands, k·p interpolation between the k-points, spin-polarised): 74 s on 4 vCPUs (AMD EPYC)."]}}